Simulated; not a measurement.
{"formula": "SrLaZnGa", "space_group": "F-43m", "property": "relaxed structure and formation energy", "method": {"name": "r²SCAN", "program": "dft", "known_error": "On alloys and other crystals with few anions or none in our tests, it missed measured formation enthalpies by 0.05 eV per atom and volumes by 1.5% on average. Its competing phases and elements may have used any of our builds. Put on one zero, their energies agreed within 0.13 meV per atom in nine of ten, but about one magnetic run in fifty ended in another state."}, "notes": ["A learned potential took the relaxation's first steps, and DFT finished it. No distortion of lower symmetry was looked for, except any that an order of spins or orbitals brings, so the crystal may be unstable against one.", "The hull is built from a list of measured and predicted phases of these elements, in the same method. Most of those were relaxed by a learned potential and then loosely by DFT, which in a few left the potential's cell as it was.", "The states at the Fermi level are averaged over about 0.1 eV.", "Our list of phases has no other structure of this formula, so none was compared."], "values": {"formation_energy_eV_per_atom": -0.395, "energy_above_hull_meV_per_atom": 75, "cohesive_energy_eV_per_atom": 2.9, "band_gap_eV": 0.0, "states_at_fermi_level_per_eV_per_atom": 0.45, "unenhanced_sommerfeld_coefficient_mJ_per_K2_per_mol_of_atoms": 1.06, "density_g_per_cm3": 5.4, "volume_Å3_per_atom": 27.82, "magnetic_order": "none", "dimensions_of_bonding": 3, "is_polar": false, "nearest_neighbours_Å": {"La–Zn": 3.31, "Sr–Ga": 3.31, "Sr–Zn": 3.31}, "neighbours": {"Sr": "4 Zn at 3.31 Å, 4 Ga at 3.31 Å and 6 La at 3.82 Å", "La": "4 Zn at 3.31 Å, 4 Ga at 3.31 Å and 6 Sr at 3.82 Å", "Zn": "4 La at 3.31 Å and 4 Sr at 3.31 Å", "Ga": "4 Sr at 3.31 Å and 4 La at 3.31 Å"}, "shortest_distances_of_other_pairs_Å": {"Zn–Ga": 3.82}, "lowest_mixture_of_other_formulas": [{"formula": "LaZnGa", "space_group": "P6_3mc", "share_of_atoms": 0.75, "formation_energy_eV_per_atom": -0.627, "structure_is_by_analogy": true}, {"formula": "Sr", "share_of_atoms": 0.25}], "energy_above_that_mixture_meV_per_atom": 75}, "structure": {"cell": {"a": 7.635}, "sites": [["Sr", "4a", 0, 0, 0], ["La", "4b", 0.5, 0.5, 0.5], ["Zn", "4c", 0.25, 0.25, 0.25], ["Ga", "4d", 0.75, 0.75, 0.75]], "relaxed_in": "r²SCAN", "before_relaxation": {"source": "a calculated one from the Alexandria database", "space_group": "F-43m", "cell": {"a": 7.66}, "sites": [["Sr", "4a", 0, 0, 0], ["La", "4b", 0.5, 0.5, 0.5], ["Zn", "4c", 0.25, 0.25, 0.25], ["Ga", "4d", 0.75, 0.75, 0.75]]}}, "notes_on_the_results": {"notes": ["The formation energy is relative to fcc Sr (ferromagnetic in r²SCAN, unlike the real metal; the moments lower that metal by about 8 meV per Sr atom), double hcp La, hcp Zn and α-Ga.", "No lower state came from starting with parallel or opposed spins."]}, "run_times": {"relaxation_and_ground_state": ["The learned potential PET-MAD, first guess at the structure, which DFT may not use (4 atoms): 11 s on 4 vCPUs (AMD EPYC).", "r²SCAN single point, 9 runs: from 5 s (4 atoms, 7×7×7 k-mesh, light settings) to 17 s (8 atoms, 256 k-points, spin-polarised, light settings) on 4 vCPUs (AMD EPYC), summing to 78 s.", "r²SCAN relaxation, 2 runs (4 atoms, 4 steps): 9 s (7×7×7 k-mesh) and 16 s (2,000 k-points) on 4 vCPUs (AMD EPYC).", "r²SCAN single point with band energies (4 atoms, 432 k-points, bands at 72 k-points): 9 s on 4 vCPUs (AMD EPYC).", "Together these used 8.2 vCPU-minutes."]}}